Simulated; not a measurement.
{"material": "amorphous TiO₂", "defect": "interstitial Ag", "method": "These results are calculated by density functional theory, in the hybrid HSE06 unless a key names another functional. The film is modelled by 6 periodic cells, with no surface, which were chosen from 8 for a low energy and a wide gap. First the learned potential PET-MAD-S 1.6 quenched them from the melt at about 50 K/ps, with springs to keep hot anions from pairing. r²SCAN then aged each by keeping whichever of over 100 local disturbances lowered it, and r²SCAN+rVV10 relaxed it to zero stress. Plain r²SCAN then relaxed its atoms once more. Each site is a random hollow of a cell. The film only relaxes about the defect, and isn't melted or annealed with it, so an impurity that was there during growth may be bonded otherwise. The search can move the defect by a bond or more, and to another place at each charge. Our plane-wave PAW DFT code relaxed each charge at fixed volume and spin, first in r²SCAN (500 eV) from distorted starts and from the neighbouring charges' structures, and then in HSE06 (450 eV) from the best of those, and at some sites also from the bond that two holes make in the cell with nothing added, at Γ. Spin–orbit coupling and zero-point motion are left out. Charged cells have Kumagai and Oba's correction, and vertical levels that of Gake et al., both in our own code, with the film's dielectric constants from perturbation theory in r²SCAN, at Γ in one to three of its cells. A carrier that is trapped away from the defect gets a point charge of its own, even in a neutral cell. Where such a neutral has one pair and no spin, the defect's point charge is shifted by the dipole of the ions' moves. With a distant carrier the correction is rough, and can be off by more than the error stated below.", "known_error": "In our tests, mostly on vacancies, H and main-group guests in oxides and nitrides, a site's thermodynamic level in HSE06 moved by 0.05 eV in VASP at the same structures (root mean square), by 0.2 in a cell four times as large, and by 0.2 with 60% more starts, which moved a mean of six sites by 0.1. Most hardly moved, and a few by 1 eV or more. Those starts moved HSE06's vertical levels by 0.4 eV, and formation energies in both HSE06 and r²SCAN by 0.2, apart from two sites in Si₃N₄. Where we compared them, HSE06's gaps of such cells lay from about 1.5 eV under measured ones (SiO₂ and AlN) to about 1 over (Nb₂O₅), so whether a level near an edge is in a real film's gap isn't settled.", "check_against_measurements": "In HSE06, eleven vertical levels in amorphous oxides were 0.9 eV from measured absorption, photoemission and detrapping energies (root mean square), which misses our bar of 0.6, though an absorption also has the attraction that these leave out. The error in a change was 1.2 eV, against 2.1 for predicting none. HSE06's thermodynamic levels in two silicate glasses failed against redox potentials in melts: under 80% of pairs were in order, and changes were worse than predicting none. A melt compensates each charge and these cells don't, and the errors follow the defect's charge, by about 1 eV for each unit.", "definitions": "A level is the Fermi level at which two relaxed charges are equal in energy, whatever barrier lies between them. A vertical level keeps the atoms of its first charge, and has no attraction between electron and hole. Each method's edges are its own highest filled and lowest empty levels of the same cell with nothing added. They can be tail states, and they and the film's own traps can lie on the miscoordinated atoms that a fast quench leaves. U is the level at which a charge gains an electron less that at which it loses one. It is given only at sites where every carrier is on or beside the defect, and the spin on the Ag changes in both steps with no bond between anions made or broken, so its mean needn't be the difference of the mean levels. A carrier counts as spread if under about half of it lies in a sphere of 15 atoms' volume. So small a cell can't hold a shallow, hydrogen-like state. A state with no unpaired electron is spin-restricted. Some vertical levels' final states were also tried with two unpaired electrons, of parallel or opposed spins, and the lowest that is on or beside the defect counts. Each method has its own state of each charge, which is the lowest that it found before any correction, except that one with a spread carrier has to be 0.7 eV lower to count, and one with a carrier trapped elsewhere 0.5 eV. Charges that weren't tried can be lower, as the film itself can trap further carriers. A bond is any contact within 0.45 Å of the covalent radii's sum that no third atom bridges at over 80°. But two cations, or two anions, that have two N or O neighbours in common count as bonded only if they share a filled orbital near the gap. Formation energies have the Fermi level at the method's own valence edge, and exchange atoms with fcc Ag. They leave out what the glass itself gained, where undoing the defect shows a gain. If the Ag held all the change, its formal valence would be the charge. An atom's spin or share is that in its Voronoi cell. Where a state lists contacts between the film's cations, two that have an N or O neighbour in common appear only if they share a filled orbital near the gap. A real bond can be missing from that list.", "charges_tried": ["+3", "+2", "+1", "0", "−1"], "site": "2 of 6", "place_angstrom": [5.48, 8.4, 9.87], "the_host_cells_atoms_by_number_of_bonds_in_r2scan": {"O": {"2": 16, "3": 46, "4": 10}, "Ti": {"5": 8, "6": 26, "7": 2}}, "structure_before_relaxing_made_from_the_r2scan_host": {"lattice_angstrom": [[10.793, -0.065, -0.27], [-0.067, 10.968, -0.284], [-0.276, -0.288, 10.715]], "positions_angstrom": {"O1": [7.68, 6.9, 1.8], "O2": [7.91, 8.21, 5.47], "O3": [10.62, 1.47, -0.19], "O4": [2.48, 8.18, 9.56], "O5": [7.06, 0.1, 5.81], "O6": [9.34, 9.24, 10.44], "O7": [0.48, 2.34, 2.52], "O8": [8.64, 2.74, 4.87], "O9": [9.69, 10.28, 5.7], "O10": [10.11, 0.92, 4.14], "O11": [2.57, 9.88, 7.36], "O12": [8.84, 8.46, 7.78], "O13": [8.07, 4.98, 10.7], "O14": [4.33, 8.24, 6.93], "O15": [4.32, 9.82, 9.29], "O16": [4.97, 2.05, 4.67], "O17": [9.86, 8.01, 3.84], "O18": [8.25, 10.81, 8.24], "O19": [2.88, 0.3, 4.16], "O20": [3.62, 3.24, 7.32], "O21": [2.43, 6.11, 8.13], "O22": [8.29, 9.58, 2.93], "O23": [10.29, 6.23, 5.7], "O24": [3.7, 8.66, 4.06], "O25": [3.19, 6.56, 1.28], "O26": [7.42, 1.4, 3.32], "O27": [0.3, 3.58, 5.52], "O28": [8.16, 3.48, 1.76], "O29": [2.38, 2.29, 10.95], "O30": [8.43, 4.74, 6.47], "O31": [6.6, 2.62, 6.76], "O32": [1.12, 6.57, 0.01], "O33": [5.7, 4.17, 8.3], "O34": [7.05, 7.51, 9.61], "O35": [1.03, 5.68, 3.93], "O36": [1.36, 1.11, 6.26], "O37": [6.39, 9.19, 7.71], "O38": [5.96, 7.65, 3.84], "O39": [5.81, 10.2, 2.46], "O40": [5.01, 2.38, 9.98], "O41": [9.69, 2.17, 7.36], "O42": [9.18, 0.67, 1.75], "O43": [7.97, 2.4, 9.58], "O44": [7.0, 10.34, -0.1], "O45": [4.77, 6.48, 9.31], "O46": [5.75, 0.61, 8.55], "O47": [2.72, 3.16, 4.46], "O48": [0.59, 8.34, 7.14], "O49": [8.39, 5.83, 3.86], "O50": [1.73, 4.38, 1.92], "O51": [5.93, 4.85, 0.42], "O52": [4.22, 0.58, 0.74], "O53": [0.42, 10.17, 2.49], "O54": [2.4, 7.18, 5.72], "O55": [1.58, -0.3, 0.36], "O56": [0.13, 0.1, 8.54], "O57": [4.55, 3.57, 2.22], "O58": [5.46, 7.79, 1.02], "O59": [10.3, 5.99, 1.4], "O60": [1.02, 9.45, 4.84], "O61": [9.71, 6.04, 8.53], "O62": [3.93, 5.65, 4.1], "O63": [3.25, 9.34, 1.69], "O64": [4.84, 5.87, 6.65], "O65": [3.21, 4.57, 9.9], "O66": [4.19, 0.79, 6.79], "O67": [9.92, 4.03, 3.16], "O68": [1.45, 7.81, 3.03], "O69": [10.62, 3.69, 10.07], "O70": [6.11, 4.32, 4.86], "O71": [7.11, 6.44, 7.26], "O72": [6.73, 1.64, 0.95], "Ti73": [6.8, 1.71, 5.08], "Ti74": [9.37, 1.26, 8.88], "Ti75": [3.12, 1.49, 5.43], "Ti76": [2.88, 6.72, -0.52], "Ti77": [1.0, 2.9, 0.78], "Ti78": [0.69, 7.38, 4.84], "Ti79": [9.46, 4.66, 4.98], "Ti80": [4.55, 10.14, 7.52], "Ti81": [5.34, 11.38, 10.14], "Ti82": [0.75, 10.3, 6.89], "Ti83": [3.88, 4.9, 8.06], "Ti84": [4.17, 7.09, 5.09], "Ti85": [10.0, 9.93, 3.7], "Ti86": [7.85, 7.73, 3.62], "Ti87": [5.73, 7.37, 8.01], "Ti88": [4.15, 3.65, 0.41], "Ti89": [9.19, 2.19, 3.0], "Ti90": [4.51, 3.84, 3.96], "Ti91": [1.5, 6.31, 1.97], "Ti92": [8.02, 9.75, 6.44], "Ti93": [6.54, 4.63, 6.6], "Ti94": [3.15, 10.07, -0.01], "Ti95": [9.02, 6.75, 7.08], "Ti96": [10.62, 10.78, 0.53], "Ti97": [1.13, 3.84, 3.64], "Ti98": [7.22, 3.37, 0.14], "Ti99": [9.9, 5.3, 10.18], "Ti100": [4.94, 8.68, 2.54], "Ti101": [7.38, 0.04, 2.01], "Ti102": [5.18, 2.3, 7.91], "Ti103": [2.29, 7.95, 7.55], "Ti104": [6.54, 6.63, 0.21], "Ti105": [10.45, 1.89, 5.76], "Ti106": [2.18, 9.62, 3.31], "Ti107": [7.88, 9.18, 9.34], "Ti108": [8.73, 5.3, 2.02], "Ag109": [5.48, 8.4, 9.87]}}, "gap_in_hse06_ev": 4.27, "gap_in_r2scan_ev": 3.01, "levels": [{"charges": "+3/+2", "above_valence_edge_in_hse06_ev": 1.99, "below_conduction_edge_in_hse06_ev": 2.28, "above_valence_edge_in_r2scan_ev": 0.92, "notes_on_hse06": ["Here a carrier lies mainly on the film's atoms beyond the defect's first neighbours at charge +3, in a trap that the film has anyway or that the defect made."]}, {"charges": "+2/+1", "above_valence_edge_in_hse06_ev": 1.21, "below_conduction_edge_in_hse06_ev": 3.07, "above_valence_edge_in_r2scan_ev": 0.66}, {"charges": "+1/0", "above_valence_edge_in_hse06_ev": 3.52, "below_conduction_edge_in_hse06_ev": 0.75, "above_valence_edge_in_r2scan_ev": 2.86, "notes_on_hse06": ["Here a carrier lies mainly on the film's atoms beyond the defect's first neighbours at charge 0, in a trap that the film has anyway or that the defect made."]}, {"charges": "0/−1", "above_valence_edge_in_hse06_ev": 3.7, "below_conduction_edge_in_hse06_ev": 0.58, "above_valence_edge_in_r2scan_ev": 2.91, "notes_on_hse06": ["Here a carrier lies mainly on the film's atoms beyond the defect's first neighbours at charge 0 and −1, in a trap that the film has anyway or that the defect made."]}, {"charges": "+3/+1", "above_valence_edge_in_hse06_ev": 1.6, "below_conduction_edge_in_hse06_ev": 2.67, "above_valence_edge_in_r2scan_ev": 0.79, "notes_on_hse06": ["Here a carrier lies mainly on the film's atoms beyond the defect's first neighbours at charge +3, in a trap that the film has anyway or that the defect made."]}], "vertical_levels": [{"from_charge": "+2", "to_charge": "+3", "above_valence_edge_in_hse06_ev": -0.07, "below_conduction_edge_in_hse06_ev": 4.35, "notes_on_hse06": ["Here it lies within the valence band."]}, {"from_charge": "+2", "to_charge": "+1", "above_valence_edge_in_hse06_ev": 2.16, "below_conduction_edge_in_hse06_ev": 2.11}, {"from_charge": "+1", "to_charge": "+2", "above_valence_edge_in_hse06_ev": 0.29, "below_conduction_edge_in_hse06_ev": 3.98}], "states_in_hse06": [{"charge": "+3", "unpaired_electrons": 0, "carriers": "some trapped elsewhere in the film", "lowest_of_the_charges_tried_at_fermi_levels": "below 1.60 eV", "formation_energy_in_r2scan_ev": -1.21, "correction_included_in_hse06_ev": 1.18, "bonds_of_the_added_Ag": "O at 2.18, O at 2.23, O at 2.34, O at 2.35, O at 2.50, O at 2.55 Å", "new_bonds_between_anions": ["O43–O72 at 1.43 Å"], "trapped_pairs": [{"what": "two holes, in a new bond", "mainly_on": [{"atom": "O43", "from_the_added_atom_angstrom": 5.5, "bonds": "O at 1.43, Ti at 1.92, Ti at 2.21 Å"}, {"atom": "O72", "from_the_added_atom_angstrom": 4.5, "bonds": "O at 1.43, Ti at 1.94, Ti at 2.15 Å"}]}], "other_minima": [{"uncorrected_energy_over_this_in_hse06_ev": 0.69, "unpaired_electrons": 0}, {"uncorrected_energy_over_this_in_hse06_ev": 1.08, "unpaired_electrons": 0, "carriers": "on or beside the defect"}, {"uncorrected_energy_over_this_in_hse06_ev": 1.42, "unpaired_electrons": 2, "carriers": "on or beside the defect"}], "unpaired_electrons_tried_in_either_method": [0, 2], "starts": {"HSE06": 4, "r²SCAN": 20}, "largest_force_ev_per_angstrom": 0.034, "relaxed_positions_of_atoms_that_moved_over_0.15_angstrom": {"O2": [7.8, 8.34, 5.42], "O4": [2.58, 8.36, 9.75], "O6": [9.53, 9.44, 10.43], "O7": [0.68, 2.18, 2.46], "O8": [8.31, 2.75, 4.72], "O10": [9.9, 0.92, 4.13], "O15": [4.04, 10.41, 9.26], "O20": [3.64, 3.34, 7.59], "O21": [2.53, 6.26, 8.33], "O24": [3.62, 8.52, 4.1], "O25": [3.11, 6.63, 1.42], "O26": [7.14, 1.28, 3.14], "O27": [0.18, 3.45, 5.43], "O28": [7.91, 3.49, 1.71], "O29": [2.55, 2.36, 10.87], "O31": [6.47, 2.67, 6.65], "O34": [7.27, 7.6, 9.75], "O35": [0.9, 5.58, 3.91], "O38": [5.96, 7.47, 3.83], "O39": [5.78, 9.91, 2.56], "O40": [5.18, 2.45, 10.16], "O43": [7.82, 2.33, 9.3], "O44": [7.03, 10.48, 0.06], "O45": [5.04, 6.54, 9.24], "O48": [0.62, 8.43, 7.44], "O52": [4.62, 0.64, 1.0], "O54": [2.24, 7.16, 5.88], "O55": [1.7, 0.22, 0.72], "O58": [5.48, 7.54, 1.14], "O62": [3.72, 5.63, 4.21], "O65": [3.32, 4.78, 10.06], "O67": [9.83, 3.85, 3.08], "O69": [10.78, 3.68, 10.06], "O70": [5.98, 4.43, 4.87], "O72": [7.74, 1.81, -0.29], "Ti74": [9.59, 1.12, 8.77], "Ti76": [2.82, 6.86, -0.38], "Ti77": [1.17, 2.81, 0.74], "Ti78": [0.65, 7.22, 4.78], "Ti80": [4.5, 10.29, 7.46], "Ti81": [5.49, 11.49, 10.1], "Ti83": [3.96, 5.0, 8.24], "Ti84": [3.95, 7.02, 5.23], "Ti85": [10.07, 9.85, 3.85], "Ti87": [5.78, 7.41, 7.83], "Ti88": [4.24, 3.76, 0.48], "Ti89": [8.88, 2.13, 2.98], "Ti94": [3.17, 10.44, 0.2], "Ti96": [10.6, 11.0, 0.7], "Ti97": [1.06, 3.64, 3.55], "Ti98": [7.28, 3.68, -0.03], "Ti100": [4.86, 8.43, 2.64], "Ti101": [7.4, -0.33, 2.23], "Ti103": [2.31, 8.04, 7.72], "Ti104": [6.73, 6.64, 0.23], "Ti105": [10.47, 1.72, 5.73], "Ti107": [8.15, 9.16, 9.3], "Ag109": [5.07, 8.67, 10.21]}}, {"charge": "+2", "unpaired_electrons": 1, "carriers": "on or beside the defect", "formation_energy_in_r2scan_ev": -0.3, "correction_included_in_hse06_ev": 0.77, "bonds_of_the_added_Ag": "O at 2.01, O at 2.05, O at 2.17, O at 2.25 Å", "atoms_with_most_spin": [{"atom": "Ag109", "spin": 0.45}, {"atom": "O44", "spin": 0.15, "from_the_added_atom_angstrom": 2.2, "bonds": "Ti at 2.04, Ti at 2.06, Ti at 2.09, Ag at 2.17 Å"}, {"atom": "O58", "spin": 0.14, "from_the_added_atom_angstrom": 2.0, "bonds": "Ti at 1.88, Ti at 1.89, Ag at 2.01 Å"}, {"atom": "O15", "spin": 0.11, "from_the_added_atom_angstrom": 2.0, "bonds": "Ti at 1.85, Ag at 2.05, Ti at 2.07, Ti at 2.10 Å"}], "other_minima": [{"uncorrected_energy_over_this_in_hse06_ev": 1.35, "unpaired_electrons": 1, "carriers": "some trapped elsewhere in the film"}], "unpaired_electrons_tried_in_either_method": [1], "starts": {"HSE06": 2, "r²SCAN": 15}, "largest_force_ev_per_angstrom": 0.023, "relaxed_positions_of_atoms_that_moved_over_0.15_angstrom": {"O2": [7.75, 8.38, 5.39], "O4": [2.52, 8.28, 9.67], "O15": [4.16, 10.06, 9.21], "O34": [7.24, 7.45, 9.67], "O45": [4.88, 6.61, 9.19], "O55": [1.57, 0.01, 0.56], "O58": [5.58, 7.59, 1.13], "O65": [3.29, 4.71, 9.92], "Ti80": [4.53, 10.23, 7.4], "Ti87": [5.76, 7.39, 7.8], "Ti94": [3.04, 10.26, 0.06], "Ti104": [6.82, 6.49, 0.24], "Ag109": [5.01, 8.56, 10.31]}}, {"charge": "+1", "unpaired_electrons": 0, "carriers": "on or beside the defect", "lowest_of_the_charges_tried_at_fermi_levels": "above 1.60 eV and below 3.52 eV", "formation_energy_in_r2scan_ev": 0.36, "correction_included_in_hse06_ev": 0.34, "bonds_of_the_added_Ag": "O at 2.14, O at 2.19, O at 2.34, O at 2.35, O at 2.47, Ti at 2.69 Å", "unpaired_electrons_tried_in_either_method": [0, 2], "starts": {"HSE06": 1, "r²SCAN": 9}, "largest_force_ev_per_angstrom": 0.029, "relaxed_positions_of_atoms_that_moved_over_0.15_angstrom": {"O15": [4.06, 10.17, 9.2], "O34": [7.18, 7.5, 9.68], "O39": [5.85, 10.02, 2.35], "O45": [4.95, 6.47, 9.23], "O48": [0.6, 8.4, 7.3], "O52": [4.31, 0.6, 0.86], "O55": [1.58, -0.03, 0.55], "O58": [5.48, 7.44, 1.21], "Ti94": [3.07, 10.25, 0.08], "Ti104": [6.72, 6.49, 0.23], "Ag109": [5.04, 8.56, 10.31]}}, {"charge": "0", "unpaired_electrons": 1, "carriers": "some trapped elsewhere in the film", "lowest_of_the_charges_tried_at_fermi_levels": "above 3.52 eV and below 3.70 eV", "formation_energy_in_r2scan_ev": 3.22, "correction_included_in_hse06_ev": 0.02, "bonds_of_the_added_Ag": "O at 2.15, O at 2.21, O at 2.32, O at 2.33, O at 2.51, Ti at 2.69 Å", "atoms_with_most_spin": [{"atom": "Ti86", "spin": 0.83, "from_the_added_atom_angstrom": 4.9, "bonds": "O at 1.93, O at 2.04, O at 2.06, O at 2.07, O at 2.11, O at 2.17 Å"}], "unpaired_electrons_tried_in_either_method": [1], "starts": {"HSE06": 2, "r²SCAN": 11}, "largest_force_ev_per_angstrom": 0.029, "relaxed_positions_of_atoms_that_moved_over_0.15_angstrom": {"O2": [7.74, 8.42, 5.44], "O11": [2.58, 9.88, 7.21], "O15": [4.05, 10.18, 9.19], "O34": [7.24, 7.48, 9.72], "O38": [5.76, 7.51, 3.98], "O39": [5.85, 9.98, 2.43], "O45": [4.96, 6.5, 9.2], "O48": [0.59, 8.39, 7.29], "O52": [4.35, 0.56, 0.88], "O55": [1.6, -0.01, 0.57], "O58": [5.5, 7.44, 1.22], "O62": [3.81, 5.59, 4.17], "O65": [3.28, 4.69, 9.95], "Ti76": [2.74, 6.79, -0.52], "Ti87": [5.77, 7.38, 7.84], "Ti94": [3.08, 10.24, 0.08], "Ti100": [4.9, 8.51, 2.6], "Ti104": [6.75, 6.49, 0.25], "Ag109": [5.04, 8.54, 10.3]}}, {"charge": "−1", "unpaired_electrons": 2, "carriers": "some trapped elsewhere in the film", "lowest_of_the_charges_tried_at_fermi_levels": "above 3.70 eV", "formation_energy_in_r2scan_ev": 6.13, "correction_included_in_hse06_ev": -0.25, "bonds_of_the_added_Ag": "O at 2.15, O at 2.23, O at 2.31, O at 2.36, O at 2.48, Ti at 2.68 Å", "atoms_with_most_spin": [{"atom": "Ti86", "spin": 0.81, "from_the_added_atom_angstrom": 4.9, "bonds": "O at 1.92, O at 2.05, O at 2.05, O at 2.07, O at 2.09, O at 2.13 Å"}, {"atom": "Ti89", "spin": 0.75, "from_the_added_atom_angstrom": 6.5, "bonds": "O at 2.00, O at 2.02, O at 2.03, O at 2.06, O at 2.08, O at 2.08, O at 2.22 Å"}], "other_minima": [{"uncorrected_energy_over_this_in_hse06_ev": 0.89, "unpaired_electrons": 0}], "unpaired_electrons_tried_in_either_method": [0, 2], "starts": {"HSE06": 4, "r²SCAN": 14}, "largest_force_ev_per_angstrom": 0.028, "relaxed_positions_of_atoms_that_moved_over_0.15_angstrom": {"O2": [7.72, 8.41, 5.44], "O11": [2.58, 9.88, 7.2], "O15": [4.04, 10.2, 9.19], "O34": [7.18, 7.48, 9.68], "O38": [5.75, 7.5, 3.98], "O39": [5.86, 9.95, 2.41], "O45": [4.91, 6.5, 9.22], "O48": [0.6, 8.4, 7.3], "O52": [4.37, 0.56, 0.89], "O55": [1.62, -0.01, 0.58], "O58": [5.48, 7.42, 1.21], "O62": [3.82, 5.58, 4.19], "Ti94": [3.09, 10.25, 0.08], "Ti100": [4.9, 8.5, 2.6], "Ti104": [6.73, 6.48, 0.24], "Ag109": [5.06, 8.57, 10.34]}}]}